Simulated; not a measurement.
{"step": "Si• + HCl → Si–Cl + H", "site": "a dangling bond on Si, backed by two Si and one O", "place": "0.6 Å into the Si from interface 2, the lower (001) face of Si under HfO₂", "stack": "HfO₂ on Si(001)", "series": ["a molecule that passivates one dangling bond and frees an H atom (at H122, a dangling bond on Si, backed by two Si and one O) in a stack of HfO₂ on Si(001), by the molecule", "the step X• + HCl → X–Cl + H (X is the site's own atom), at the dangling bonds in a stack of HfO₂ on Si(001)"], "model": "The clean cell has 237 atoms and is 10.9 × 10.9 Å in the plane. It repeats 17 Å of Si and 14 Å of amorphous HfO₂, with no vacuum. The cell is a periodic stack of 17 Å of Si(001), at its own r²SCAN lattice in the plane, and 14 Å of amorphous HfO₂, of about 10.0 g/cm³. The channel's two faces have 24 Si–O and 4 Si–H bonds, and 2 Si–Si between their own atoms. The film has just enough oxygen to close every shell. The learned potentials NEP89 and PET-MAD melted the film and cooled it over about 160 ps, with restraints that kept the faces' chosen bonds, the layers and a small dipole, and kept it from crystallising. It was chosen from several such quenches for a clean gap and a weak field in the channel, in r²SCAN. r²SCAN made and undid 24 defects in it, to let it settle, and relaxed its atoms and its period. A real interface has many local structures, and this is only one model.", "method": "Plane-wave PAW DFT in our DFT code, with waves that fade out about a cutoff of 510 eV and end at 561, the one k-point (¼, ¼, ¼) and 0.01 eV of Gaussian smearing. A model of springs sketched routes for this step, with its possible partners and the sides from which they meet. PET-MAD and another learned potential followed those, and proposed 6 routes. The meta-GGA r²SCAN took a single point at each one's top, and relaxed the ends of the lowest 3, with all atoms free in a fixed lattice. It ran a climbing-image nudged elastic band of five inner images on 1 of them. The values in the screened hybrid HSE06, the double range-separated hybrid HISS, the long-range corrected hybrid LC-ωPBE, r²SCAN+rVV10 and the GGA RPBE are single points on r²SCAN's structures. The periodic images of each stage's fitted dipole are removed by this study's own model of layered dielectrics. Every functional's start, top and end were solved with a search for lower electronic states. This is one step at one site of one model, and another mechanism can be lower. The energies have no vibrations, tunnelling or temperature.", "known_errors": "Against 10 measured activation energies of H₂'s reaction with dangling bonds and of the H's loss, with zero-point terms, HSE06 was 0.35 eV off on average (16% of their size). That missed our marks, but beat predicting no change between like cases. The others' mean misses were: HISS 0.36 eV (17%), r²SCAN 0.39 eV (18%). At the Si and Ge of a channel, its barriers counted from H₂ in the gas were on average 0.33 eV too low (21%), and its energies to free an H atom 0.48 eV too high (18%). Some of the measured barriers count from H₂ dissolved in the oxide, which could move that first error by 0.1 eV (6%) either way. Those are all in Si, SiGe, SiC or SiO₂, and no other material's, passivant's or step's energy was checked. In 162 cases drawn at random, a wider search from another seed found a top over 0.1 eV lower in r²SCAN for 11, by up to 1.05 eV (65% of its barrier). In 124 cases, VASP's r²SCAN barrier on the same structures differed by 0.01 eV on average (0.9%). A site alone was relaxed once from the clean stack's structure, with no search for lower forms. ", "notes": ["In r²SCAN the start reacted as it relaxed, so it was relaxed again with Si4–Cl238 held apart, at about a learned potential's distance. It is no minimum, and energies that count from it depend on that distance.", "In r²SCAN the H that is given off ends bonded to Si10, and not as a free atom.", "In r²SCAN the program warned that the band's barrier is doubtful.", "In r²SCAN no point of the path is higher than its start, which stands for the top.", "The hybrids' values are single points on r²SCAN's path.", "In HSE06, HISS, r²SCAN, r²SCAN+rVV10 and RPBE the start has an electron in the stack's own bands, or on atoms further from the site. Its energy then may depend on this thin cell, so no barrier or reaction energy uses it.", "In HSE06, HISS, r²SCAN, r²SCAN+rVV10 and RPBE the top has an electron in the stack's own bands, or on atoms further from the site. Its energy then may depend on this thin cell, so no barrier or reaction energy uses it.", "In LC-ωPBE the start has spin or a change of bonds elsewhere in the stack. Its energy then depends on this thin cell, so no barrier or reaction energy uses it.", "In LC-ωPBE the top has spin or a change of bonds elsewhere in the stack. Its energy then depends on this thin cell, so no barrier or reaction energy uses it."], "conventions": "The reaction energy is the end's less the start's. Each is this route's own local minimum, with the reactants or the products side by side, and their lowest form can lie well under it. Atoms keep their numbers in the clean stack, but for added ones and the site's own H, which follow those, and z runs across the layers. Each near atom is given in one periodic image, so a bond may cross the cell's edge. An IAO charge is an atom's charge in our DFT code's intrinsic atomic orbitals.", "bonds_in_r²SCAN": {"broken": ["Cl238–H239"], "formed": ["Si4–Cl238", "Si10–H239", "O123–Hf211"]}, "eV over the neutral dangling bond alone and HCl in the gas": {"end": {"HSE06": -0.02, "HISS": -0.08, "LC-ωPBE": -0.01, "r²SCAN": -0.32, "r²SCAN+rVV10": -0.63, "RPBE": 0.61}}, "eV over the neutral passivated site alone and a free H atom": {"end": {"HSE06": -0.51, "HISS": -0.42, "LC-ωPBE": -0.31, "r²SCAN": -0.7, "r²SCAN+rVV10": -0.76, "RPBE": -0.5}}, "reaction_energy_between_the_separated_parts_eV": {"HSE06": 0.5, "HISS": 0.34, "LC-ωPBE": 0.3, "r²SCAN": 0.38, "r²SCAN+rVV10": 0.13, "RPBE": 1.11}, "paths": {"r²SCAN": {"distance_along_it_angstrom": [0.0, 0.32, 0.7, 1.07, 1.37, 1.72, 2.1], "uncorrected_energy_eV": [0.0, -0.15, -0.84, -1.28, -1.32, -1.33, -1.34], "lengths_angstrom": {"Si4–Cl238": [2.55, 2.25, 2.11, 2.08, 2.08, 2.08, 2.08], "Si10–H239": [2.49, 2.28, 1.88, 1.57, 1.56, 1.56, 1.56], "O123–Hf211": [2.91, 2.91, 2.91, 2.9, 2.87, 2.72, 2.51], "Cl238–H239": [1.33, 1.51, 1.97, 2.36, 2.44, 2.47, 2.47]}}}, "hydrogen's_vibrations_in_r²SCAN": {"moving_atoms_with_all_others_held": ["H239"], "harmonic_modes_per_cm": {"start": [387, 595, 2131], "top": [387, 595, 2131], "end": [406, 527, 1711]}, "zero_point_energy_to_add_eV": {"barrier": {"H": 0.0, "D": 0.0}, "reverse_barrier": {"H": 0.029, "D": 0.021}, "reaction_energy": {"H": -0.029, "D": -0.021}}}, "electrons_in_HSE06": {"gap of Si, eV": 1.13, "start": {"iao_charges": {"Cl238": 0.0, "H239": 0.21, "Si4": 0.8}, "hirshfeld_spins": {"Si26": 0.02, "Si28": 0.02, "Si32": 0.02, "Si11": 0.02}}, "top": {"iao_charges": {"Cl238": 0.0, "H239": 0.21, "Si4": 0.8}, "hirshfeld_spins": {"Si26": 0.02, "Si28": 0.02, "Si32": 0.02, "Si11": 0.02}}, "end": {"iao_charges": {"Cl238": -0.24, "H239": -0.07, "Si4": 0.83}, "hirshfeld_spins": {"Si21": 0.19, "H239": 0.14, "Si7": 0.13, "Si10": 0.12}, "localised orbitals over the valence edge of Si": [{"eV": 0.19, "spin": "up", "filling": 1.0, "largest_shares": {"Si21": 0.17, "H239": 0.14, "Si7": 0.1, "Si10": 0.1}}]}}, "ends_in_r²SCAN": {"start": [{"atom": "Cl238", "bonds_angstrom": {"H239": 1.332}}, {"atom": "H239", "bonds_angstrom": {"Cl238": 1.332}}, {"atom": "Si4", "bonds_angstrom": {"O117": 1.606, "Si12": 2.28, "Si11": 2.282}, "bond_angles_degrees": [109.6, 111.2, 132.4]}], "end": [{"atom": "Cl238", "bonds_angstrom": {"Si4": 2.081, "Hf179": 3.087}, "bond_angles_degrees": [122.5]}, {"atom": "H239", "bonds_angstrom": {"Si10": 1.564}}, {"atom": "Si4", "bonds_angstrom": {"O117": 1.625, "Cl238": 2.081, "Si12": 2.303, "Si11": 2.305}, "bond_angles_degrees": [101.3, 105.9, 106.8, 109.2, 111.2, 122.2]}]}, "near_atoms_in_r²SCAN_angstrom": {"start": {"H239": [0.0, 0.0, 0.0], "Cl238": [0.03, 1.07, -0.8], "Si10": [0.3, -1.94, 1.54], "Si7": [2.24, -1.14, 0.35], "O125": [2.16, -0.82, -1.24], "Si4": [-1.43, 2.39, 0.83], "O118": [-2.47, -1.86, -0.1], "Si20": [-1.09, -0.61, 2.92], "Si11": [-2.63, 0.65, 1.69], "Si2": [-1.29, -2.97, 0.18], "O120": [-0.57, -3.11, -1.28], "O197": [0.31, -0.33, -3.4], "O134": [-2.17, -0.26, -2.88], "Hf143": [-0.87, -2.0, -2.89], "Si12": [0.32, 3.6, 1.64], "O117": [-2.34, 3.33, -0.1], "O181": [1.12, 3.05, -2.65], "Hf179": [-1.07, 1.02, -3.98], "O202": [-1.68, 2.83, -3.06], "Si19": [-3.98, 2.13, 2.9], "Hf211": [-0.24, 4.32, -3.37], "O123": [1.3, -5.36, -1.22], "Si1": [-3.57, 4.46, 0.05], "Si18": [-1.16, 4.94, 2.88]}, "top, those over 0.1 Å from the start": {}, "end, those over 0.1 Å from the start": {"H239": [-0.17, -0.9, 0.3], "Cl238": [-0.17, 1.24, -0.93], "Si10": [0.21, -1.9, 1.44], "Si4": [-1.34, 2.2, 0.5], "O118": [-2.58, -2.01, -0.12], "Si2": [-1.35, -3.06, 0.15], "Si12": [0.23, 3.49, 1.57], "O117": [-2.38, 3.23, -0.19], "O181": [1.16, 3.0, -2.86], "Hf179": [-0.99, 1.08, -3.91], "Hf211": [-0.19, 4.38, -3.27], "O123": [1.13, -5.55, -1.37]}}, "other_routes_in_r²SCAN": ["Its start relaxed to the end's bonds, or most of the way.", "Its start relaxed to the end's bonds, or most of the way."], "run_times": ["r²SCAN relaxation in our DFT code (237 atoms): 120 s on 16 vCPUs (AMD EPYC).", "r²SCAN single point with a search for lower states in our DFT code, 4 runs (236 to 238 atoms): 243 to 2,050 s each on 16 vCPUs (AMD EPYC, Intel Xeon).", "sketches of the reaction's routes from a model of springs: 4 s on 2 vCPUs (AMD EPYC).", "searches for saddles and their ends with a learned potential, and not DFT (238 atoms): 43 s on one shared H100.", "r²SCAN single point in our DFT code, 6 runs (238 atoms): 174 to 246 s each on 16 vCPUs (AMD EPYC, Intel Xeon, Intel Xeon 6975P-C).", "r²SCAN relaxation of a reaction's end in our DFT code, 13 runs (236 to 238 atoms): 164 to 1,079 s each on 16 vCPUs (AMD EPYC, Intel Xeon, Intel Xeon 6975P-C).", "search of the reaction's routes with the learned potential PET-MAD (238 atoms): 727 s on 16 vCPUs (Intel Xeon).", "r²SCAN elastic band in our DFT code (238 atoms): 2,532 s on 32 vCPUs (AMD EPYC 9755).", "r²SCAN single point with a search for lower states in our DFT code (237 atoms): 17 s on one H100.", "HSE06 single point with a search for lower states in our DFT code (238 atoms): 76 s on one H100.", "HSE06 single point with a search for lower states in our DFT code, 4 runs (236 to 238 atoms): 1,348 to 3,033 s each on 32 vCPUs (AMD EPYC, AMD EPYC 9755, Intel Xeon).", "HISS single point with a search for lower states in our DFT code, 4 runs (236 to 238 atoms): 1,076 to 2,750 s each on 32 vCPUs (AMD EPYC, Intel Xeon).", "HISS single point with a search for lower states in our DFT code (237 atoms): 79 s on one H100.", "RPBE single point with a search for lower states in our DFT code, 4 runs (236 to 238 atoms): 220 to 600 s each on 16 vCPUs (AMD EPYC, Intel Xeon).", "RPBE single point with a search for lower states in our DFT code (237 atoms): 12 s on one H100.", "r²SCAN+rVV10 single point with a search for lower states in our DFT code, 4 runs (236 to 238 atoms): 256 to 867 s each on 16 vCPUs (AMD EPYC, Intel Xeon).", "r²SCAN+rVV10 single point with a search for lower states in our DFT code (237 atoms): 13 s on one H100.", "LC-ωPBE single point with a search for lower states in our DFT code, 4 runs (236 to 238 atoms): 4,055 to 14,643 s each on 32 vCPUs (AMD EPYC, Intel Xeon).", "LC-ωPBE single point with a search for lower states in our DFT code (237 atoms): 151 s on one H100.", "r²SCAN displacements of hydrogen in our DFT code, 2 runs (238 atoms): 620 to 2,494 s each on 16 vCPUs (Intel Xeon, Intel Xeon 6975P-C)."]}